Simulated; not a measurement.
{"formula": "Sc2MgAg6", "space_group": "C2/m", "property": "optical response and colour of a metal", "method": {"name": "r²SCAN", "program": "dft", "known_error": "In our tests on 21 metals, its reflectance near 633 nm missed the measured one by 4 percentage points in the median, but by 19 to 28 in copper, TiN and AuAl₂, and in an earlier test by 38 in VN."}, "notes": ["The spectrum is that of independent particles, without local fields or spin–orbit coupling. The free electrons' damping isn't calculated, but taken as 0.1 eV. The transitions between bands are smeared by 0.1 eV, and their lifetimes, which would smooth peaks and dips, are left out.", "A reflectance is a flat surface's at normal incidence, and the colour is that of its mirror reflection in daylight. They and ε are means over polarisations. The film is free-standing and has that mean ε, and the sunlight is AM1.5G. The sphere is far smaller than the wavelength, and a value for a range is a mean over photon energy. The dip is the lowest clear local minimum from 390 to 750 nm, and its place is only rough.", "r²SCAN puts the filled d bands of Ag too high, so any transitions from them begin too low, in a true metal by some tenths of an eV.", "The lowest plasmon is taken as the first energy at which ε₁ rises through zero with an ε₂ under 2, or under 5 if that zero is sharp. The strongest peak of energy loss can lie far higher. Over 8 eV ε₁ often grazes zero, so the plasmon can be many eV wide, and another zero could have counted. Its energy hasn't been tested against measurement."], "values": {"unscreened_plasma_energy_of_free_electrons_eV": 4.01, "least_unscreened_plasma_energy_over_polarisations_eV": 3.5, "polarisation_of_plasmon_and_onset": "in the direction in which the crystal conducts best", "lowest_plasmon_eV": 9.84, "interband_onset_eV": null, "reflectance_percent": {"450 nm": 48, "550 nm": 50, "633 nm": 53, "650 nm": 53}, "permittivity_at_633_nm": {"ε1": -2.1, "ε2": 15}, "dip_in_reflectance": {"wavelength_nm": 400, "reflectance_percent": 45}, "interband_ε2": {"0.5 eV": 62, "0.75 eV": 34, "1 eV": 25, "1.25 eV": 19, "1.5 eV": 15, "2 eV": 15, "3 eV": 11, "5 eV": 5.3}, "plasmonic_quality_−ε1/ε2_at_633_nm": 0.13, "colour_CIELAB": {"L*": 76, "a*": 2, "b*": 3, "C*": 3}, "sunlight_absorbed_by_an_opaque_piece_percent": 42, "daylight_through_a_10_nm_film_percent": 31, "width_of_hyperbolic_range_eV": 0.0, "absorption_of_a_small_sphere_in_water_um2_per_um3": {"400 to 700 nm": 20, "700 to 1350 nm": 7.6}, "mean_interband_ε2_from_800_to_2500_nm": 27}, "structure": {"cell": {"a": 5.045, "b": 14.972, "c": 5.003, "beta": 118.61}, "sites": [["Sc", "4g", 0, 0.1647, 0], ["Mg", "2c", 0, 0, 0.5], ["Ag", "4i", 0.3385, 0, 0.1758], ["Ag", "8j", 0.1657, 0.3322, 0.3324]], "relaxed_in": "r²SCAN", "starting_structure": "a calculated one from the Alexandria database"}, "ground_state": {"method": "r²SCAN", "program": "dft", "energy_above_hull_meV_per_atom": 52, "magnetic_order": "none"}, "notes_on_the_results": {"notes": ["The free electrons' plasma energy is 4.01 eV (4.6 perpendicular to the ab plane, 3.8 along a and 3.5 along b). The plasmon is given for light polarised in the direction in which the crystal conducts best. That polarisation's ε₁ first rises through zero at 1.53 eV, but with an ε₂ of 11 that is too damped to count as a plasmon. The lowest zero that is sharp, or has little loss, is the plasmon at 9.84 eV.", "For light polarised in the direction in which the crystal conducts best, the ε₂ of the transitions between bands is already over 1 at 0.3 eV, the lowest energy that is looked at, so no onset is given. A clear window, in which it stays under 1 just above the plasmon, is looked for only where the plasmon lies under 5 eV.", "At 633 nm, by axis, ε is −5.1 + 13i along b, −4.5 + 18i perpendicular to the bc plane and 3.3 + 15i along c. Depending on the polarisation, the reflectance runs from 45 to 57%, a contrast of 12 points.", "The absorption of a small sphere of it in water has no strong, clear peak between 0.5 and 5 eV, but rises to 85 μm² per μm³ by 5 eV. The sphere's plasmon needs ε₁ near −3.5 and a small ε₂.", "From 1.47 eV to 2.25 eV, ε₁ is negative for one polarisation and positive for another, and that is the widest of several such stretches. But to count as hyperbolic it has to be larger in size than ε₂ in both, and no such range is 0.05 eV wide. Within that stretch it comes nearest at 1.92 eV, where ε is −5.7 + 14i along b and 3.3 + 14i along c."]}, "run_times": {"this_property": ["r²SCAN single point with independent-particle optics (9 atoms, 375 k-points, 133 bands, k·p interpolation between the k-points): 2.6 min on 4 vCPUs (AMD EPYC)."]}}